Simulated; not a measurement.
{"formula": "CrRh5Ga4", "space_group": "Pmmm", "property": "magnetic moments under pressure", "method": {"name": "r²SCAN, from cells of slightly less and more volume with the shape and atoms relaxed, at 0 K", "program": "dft", "known_error": "In our tests of r²SCAN on three strongly magnetic metals, the net moment's fall with pressure was within 12% of the measured one in two of them, but three times too small in YFe₂, and in 29 crystals whose d ln m/d ln V was 1 or more, another meta-GGA found no magnetic order in half, and typically differed by a factor of two in the rest."}, "notes": ["The remaining notes are on the crystal's structure and ground state.", "r²SCAN puts the magnetic metals Cr, Fe and Co too low in energy beside many of their compounds, so one that has been made can seem unstable, most of all where that element is among its competing phases.", "A non-collinear magnetic order, of which none was calculated, may be lower.", "r²SCAN can give a metal moments that are too large, or that the real one lacks, and can choose the wrong order."], "structure": {"cell": {"a": 2.977, "b": 5.985, "c": 15.282}, "sites": [["Cr", "2m", 0, 0.2313, 0], ["Rh", "1d", 0.5, 0, 0.5], ["Rh", "1h", 0.5, 0.5, 0.5], ["Rh", "2s", 0.5, 0, 0.1141], ["Rh", "2s", 0.5, 0, 0.3053], ["Rh", "2t", 0.5, 0.5, 0.1023], ["Rh", "2t", 0.5, 0.5, 0.3032], ["Ga", "4u", 0, 0.2497, 0.4006], ["Ga", "4u", 0, 0.2568, 0.2005]], "relaxed_in": "r²SCAN", "starting_structure": "a calculated one from the Alexandria database"}, "values": {"log_moment_slope_with_log_volume": 1.01, "hydrostatic_bulk_modulus_GPa": 200}, "ground_state": {"method": "r²SCAN", "program": "dft", "energy_above_hull_meV_per_atom": 32, "magnetic_order": "antiferromagnetic"}, "notes_on_the_results": {"notes": ["With 2% less and more volume (steps of 0.02 in ln V), and the shape and atoms relaxed, in the same magnetic order, the pressure changes by +4.22 and −3.80 GPa, which is a bulk modulus of 200 GPa. Each 1% of volume changes a by 0.35%, b by 0.33% and c by 0.32%.", "The integral of the spin density's size, which is 0.37 μB per atom, changes by −2.04% when squeezed and by +1.99% when stretched, so d ln m/d ln V is 1.01.", "The remaining notes are on the crystal's structure and ground state.", "The crystal's relaxation began in space group P4/mmm with 10 atoms in the primitive cell, and didn't keep that symmetry."]}, "run_times": {"this_property": ["r²SCAN relaxation in a fixed cell, 6 runs (40 atoms, 240 k-points, spin-polarised): from 2.5 min (2 steps) to 5.1 min (5 steps) on 16 vCPUs (AMD EPYC), summing to 23 min."]}}